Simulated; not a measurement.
{"formula": "TaNi4Rh", "space_group": "F-43m", "property": "magnetic ground state among collinear orders", "method": {"name": "r²SCAN", "program": "dft", "known_error": "On metals of V to Ni other than oxides and halides in our tests, it told rightly whether a magnet has a net moment or is an antiferromagnet in 82 of 96, made strong magnets' net moments 14% too large on average, and gave moments to 13 of 22 that have no magnetic order. Its competing phases and elements may have used any of our builds. Put on one zero, their energies agreed within 0.13 meV per atom in nine of ten, but about one magnetic run in fifty ended in another state."}, "notes": ["The moments are spins alone, and a site's is that within a sphere whose radius is about 0.4 of its atom's shortest bond.", "The values with spin–orbit coupling rest on a further run, with no atom moved and the spins started along c. All the others leave it out.", "Moments that are too large can reverse the polarisation's sign, as they do in iron.", "In our tests r²SCAN made most magnetic metals' net moments too large, a few by over half. A weak moment can be several times too large, and even a large one may not be real.", "The magnetic orders were compared without spin–orbit coupling, which is strong on Rh, and can change which is lowest."], "caution": "Some of these results are doubtful; see the notes after them.", "values": {"magnetic_order": "ferromagnetic", "kind_of_order_is_decided_in_this_method": true, "net_moment_μB_per_formula_unit": 1.64, "magnetisation_T": 0.27, "site_moments_μB": {"Ta": -0.1, "Ni": 0.39, "Rh": 0.4}, "spin_polarisation_at_fermi_level_percent": -23, "with_spin_orbit": {"sizes_of_spin_moments_μB": {"Ni": 0.4, "Rh": 0.42}, "net_spin_moment_μB_per_formula_unit": 1.71}, "without_it_on_the_same_k_points": {"sizes_of_spin_moments_μB": {"Ni": 0.41, "Rh": 0.44}, "net_spin_moment_μB_per_formula_unit": 1.76}, "list_of_orders": [{"order": "parallel spins", "energy_meV_per_magnetic_atom": 0}, {"order": "spins opposed in half of the Ni–Ni pairs at 2.35 Å (0.3 μB on Ni and 0.1 μB on Rh)", "energy_meV_per_magnetic_atom": 9.0}, {"order": "spins opposed in 2/3 of the Ni–Ni pairs at 2.35 Å (0.2 μB on Ni and no moment on Rh)", "energy_meV_per_magnetic_atom": 11.8}, {"order": "no moments", "energy_meV_per_magnetic_atom": 13.4}]}, "structure": {"cell": {"a": 6.597}, "sites": [["Ta", "4a", 0, 0, 0], ["Ni", "16e", 0.6241, 0.6241, 0.6241], ["Rh", "4c", 0.25, 0.25, 0.25]], "relaxed_in": "r²SCAN", "starting_structure": "a calculated one from the Alexandria database"}, "ground_state": {"method": "r²SCAN", "program": "dft", "energy_above_hull_meV_per_atom": 3}, "notes_on_the_results": {"notes": ["By their coarse meshes of k-points, the list's energies can be several meV off.", "The polarisation is averaged over about 0.1 eV, and is negative since it favours the minority spin.", "DFT often gives a metal weak moments that the real one lacks, so this one's may not be real.", "This is the lowest state found from 11 collinear starts. The list's distances and energies, per Ni or Rh atom, are from rougher runs with fewer k-points, on the structure relaxed from parallel spins. With the two compared states relaxed and with the full k-points, the best other state lies 10.2 meV per Ni or Rh atom higher."]}}